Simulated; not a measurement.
{"formula": "La2Au2SnGe", "space_group": "P3m1", "property": "band gap", "method": {"name": "HSE06, without phonons or spin–orbit coupling, but for the values that name the coupling", "program": "dft", "known_error": "In our tests HSE06 closed several narrow gaps, of up to 0.3 eV, and an optical one of 0.75 eV. A zero can also be false where the real crystal has a lower symmetry."}, "structure": {"cell": {"a": 4.627, "c": 8.184}, "sites": [["La", "1a", 0, 0, 0], ["La", "1a", 0, 0, 0.4834], ["Au", "1b", "1/3", "2/3", 0.224], ["Au", "1c", "2/3", "1/3", 0.713], ["Sn", "1b", "1/3", "2/3", 0.7649], ["Ge", "1c", "2/3", "1/3", 0.2677]], "relaxed_in": "r²SCAN", "starting_structure": "a calculated one from the Open Quantum Materials Database"}, "values": {"band_gap_eV": 0.0, "band_gap_with_spin_orbit_eV": 0.0}, "ground_state": {"method": "r²SCAN", "program": "dft", "energy_above_hull_meV_per_atom": 22, "band_gap_eV": 0.0, "band_gap_with_spin_orbit_eV": 0.0, "magnetic_order": "none"}, "notes_on_the_results": {"notes": ["The valence and conduction bands overlap, by at least 0.41 eV.", "When HSE06 is made self-consistent with spin–orbit coupling, any gap is still under 0.05 eV.", "The remaining notes are on the crystal's structure and ground state.", "Spin–orbit coupling takes the ground state's density of states at the Fermi level from 0.16 to 0.09 per eV per atom."]}, "run_times": {"this_property": ["HSE06 single point with band energies (6 atoms, 144 k-points, bands at 6 k-points): 38 s on 16 vCPUs (AMD EPYC).", "HSE06+SOC single point with band energies (6 atoms, 144 k-points, bands at 2 k-points): 4.9 min on 16 vCPUs (AMD EPYC).", "Together these used 89 vCPU-minutes."]}}